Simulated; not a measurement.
{"series": "Guests put into the same voids of amorphous Ta₄N₅, in which only the guest changes", "guest": "Bi", "host": "amorphous Ta₄N₅", "what": "One extra Bi atom, put in turn into each cell's roomiest void and the roomiest that lies 4.5 Å or more from that, and the lowest way that was found out of the place in which it comes to rest. That can be the site of a host atom, which it has pushed away. These are single hops, often uphill or with neighbours moving too, and not a path across the film.", "method": "Plane-wave PAW DFT in our DFT code, in neutral cells at the host's own lattice, with a Gaussian smearing of 0.1 eV and no vibrational terms. r²SCAN relaxed the atoms to about 0.025 eV/Å, and ran climbing-image elastic bands to 0.06, at the one k-point (¼, ¼, ¼) and without the program's default test that a top has only one unstable direction. Its energies are single points with a search for lower electronic states, on a shifted 2×2×2 mesh, with a smooth cutoff centred on 510 eV, and are extrapolated to no smearing. PBEsol and RPBE have the same structures, scaled to the host's volume in that functional, with no relaxation or search of their own, so a very low barrier can come out negative. They start from r²SCAN's state, or for a foreign guest from V to Ni afresh, with a moment on it.", "search": "The learned potential PET-MAD-S 1.6 let the guest fall, up to six times, to any lower state that it found within 2 Å or behind a barrier under 0.3 eV. It then pulled it in up to 16 directions until it rested in a well 2 Å or more away, and relaxed up to six of those paths. r²SCAN ran up to four of the lowest. From r²SCAN's start, another learned potential then made bands to up to 32 points around the guest, and r²SCAN ran up to three of the lowest. Where r²SCAN met a lower start, both searches proposed again from there, for up to six rounds in all. r²SCAN's lowest band from the last start that moves the guest 1.8 Å or more is given, with any that ends in a well preferred.", "definitions": "The solution energy is the cell's with the guest, less the host's and that of an atom of the guest's element. Where the host relaxed to a lower state once the guest was taken out, that state is the reference (host_settled_by_eV). The barrier is the path's top over its start, and the top over the element is the sum of those two. Any settling of the glass along the path counts in its top and end. Where the guest's resting place includes the chief moves of a still lower state, which the same cell reached once a guest was taken out in another run, that one is the reference (host_settled_in_another_run_by_eV). An element's reference is its crystal, relaxed in each functional: rhombohedral Bi. A rate is (kT/h) exp(−barrier/kT), with that prefactor assumed, for a guest that is already at the start. It ignores the hop back, and so is no rate of diffusion. Neighbours lie within 0.45 Å of the sum of the two covalent radii. Charges and volumes are Bader's, and are null where the program warned of unstable basins at or beside the guest, and for Be, whose charges proved erratic. Moments are Hirshfeld's, and in a host that is otherwise no magnet a small one on the cell alone may be an artefact. atoms_near lists those within 3.6 Å of the guest, by their x, y and z from it in Å. band is at the one k-point, and gives each image's distance of the guest from its start in Å, and its energy in eV. Of the other bands, an unfinished one was usually stopped as too high, so its top is no saddle, and one to no well ends under 0.05 eV below its top. band's_warnings are the program's own codes. estimated_change_at_a_relaxed_volume_eV comes from the pressures and the bulk modulus, and isn't included in any value.", "lab_check": "This missed its check. It rests on three loose measurements of Cu's activation energy, with a mark of 25% on average. The last probably includes the energy of solution, and our mean top over the element is 58% under it. We found no value that we could use for amorphous Ta–N, Ta–Si–N, Ti–Si–N, W–N or a carbide. In 32 scored cases in metallic glasses the same barrier was on average 53% off, and too low in all. So these single hops' barriers and rates shouldn't be taken for those of long-range diffusion. No solution energy was checked.", "known_errors": "Sites differ, so in nitrides and carbides a case's mean solution energy has a standard error of about 0.24 eV (34% of its typical size), and its mean barrier one of 0.23 eV (18%). In other hosts those are 0.16 eV (26%) and 0.18 eV (16%). A missed path leaves a barrier too high, and a missed site leaves a solution energy too high and usually its barrier too low. A settling of the glass that no run exposed counts as binding, and leaves a solution energy too low. The later rounds of the search lowered the first round's top by over 0.1 eV in 161 of 791 voids. In 5% of hops the motion across the top is chiefly the host's, so the barrier of the guest's own step may differ. In 15 cases, a search twice as hard from another seed moved 90 solution energies by a mean of 0.24 eV (31% of their mean size): 22 down and 14 up by over 0.1 eV, and at worst by 2.0. It moved 88 barriers by a mean of 0.29 eV (22% of their mean size): 22 down and 24 up by over 0.1 eV, and at worst by 2.5. It moved those 15 cases' mean barriers by a mean of 0.16 eV (12% of their mean size). Going from the one k-point to the mesh moved 1309 barriers of voids and vacancies by a mean of 0.05 eV (5% of their mean size), and a 3×3×3 mesh then moved 16 voids' barriers by a mean of 0.02 eV (1% of their mean size). VASP's r²SCAN, on the same structures, differed from 23 barriers by a mean of 0.005 eV (0.5% of their mean size). The test of a top's order left 13 voids' barriers unchanged, 12 of them in metallic glasses. Three more, in trial cells of nitrides, gave no comparison, as the repeat found a lower start. No larger cell was tried.", "the_host": {"cells": "3 periodic cells with no surface, chosen from four or five for a low energy and no strong Bragg peak, though so small a cell can be partly ordered or demixed. Learned potentials quenched them from the melt (NEP89, under 1 GPa, at about 600 K/ps), with springs to keep hot anions from pairing. The learned PET-MAD-S 1.6 annealed each briefly and kept whichever of 330 or more local disturbances, swaps of unlike atoms among them, lowered it, and r²SCAN relaxed it to about zero stress. Such a glass can still settle further, and a deposited film can be more porous, less pure or crystalline.", "atoms_in_a_cell": {"N": 65, "Ta": 52}, "in_r²SCAN_without_spin": {"density_g_cm3": 12.26, "one_cell's_rough_bulk_modulus_GPa": 240, "states_at_the_Fermi_level_per_eV_and_atom": 0.22, "mean_Bader_charges_e": {"N": -1.66, "Ta": 2.08}}}, "over_the_voids": {"solution_energy_eV": {"count": 6, "mean": {"r²SCAN": 2.29, "PBEsol": 1.8, "RPBE": 2.46}, "r²SCAN's_range": [0.78, 3.15], "r²SCAN's_standard_error": 0.38, "methods'_agreement_beyond_0.05_eV": {"on_each_member's_sign": {"agree": 6, "disagree": 0}, "on_each_pair's_order": {"agree": 13, "disagree": 0, "too_close_to_tell": 2}}}, "barrier_eV": {"count": 6, "mean": {"r²SCAN": 3.27, "PBEsol": 2.88, "RPBE": 2.91}, "r²SCAN's_range": [1.59, 4.62], "r²SCAN's_standard_error": 0.42, "methods'_agreement_beyond_0.05_eV": {"on_each_member's_sign": {"agree": 6, "disagree": 0}, "on_each_pair's_order": {"agree": 14, "disagree": 1}}}, "top_over_the_element_eV": {"count": 6, "mean": {"r²SCAN": 5.56, "PBEsol": 4.68, "RPBE": 5.37}, "r²SCAN's_range": [3.8], "r²SCAN's_standard_error": 0.5, "methods'_agreement_beyond_0.05_eV": {"on_each_member's_sign": {"agree": 6, "disagree": 0}, "on_each_pair's_order": {"agree": 14, "disagree": 1}}}}, "voids": [{"cell": 1, "took_the_site_of_a_host_atom": "N", "solution_energy_eV": {"r²SCAN": 2.67, "PBEsol": 2.16, "RPBE": 2.91}, "barrier_eV": {"r²SCAN": 1.59, "PBEsol": 1.24, "RPBE": 1.37}, "top_over_the_element_eV": {"r²SCAN": 4.26, "PBEsol": 3.39, "RPBE": 4.28}, "end_over_start_eV": {"r²SCAN": 1.14, "PBEsol": 0.88, "RPBE": 0.84}, "log10_of_the_hop's_rate_per_s": {"100 °C": {"r²SCAN": -8.6, "PBEsol": -3.8, "RPBE": -5.6, "spread": 4.8}, "400 °C": {"r²SCAN": 1.2, "PBEsol": 3.9, "RPBE": 2.9, "spread": 2.7}}, "in_r²SCAN": {"start's_distance_from_the_void_Å": 3.6, "at_the_start": {"neighbours": {"Ta": {"count": 7, "shortest_Å": 2.89, "mean_Å": 3.15}}, "charge_e": -0.49, "volume_Å³": 29.1, "moment_μB": 0.0, "atoms_near": "Ta 2.56 -1.30 0.33; N -0.57 1.80 2.19; Ta 1.59 2.34 -0.93; Ta -0.27 -0.28 -2.96; N -2.00 -1.30 -1.82; Ta -1.75 -2.53 -0.11; N 3.10 0.71 -0.56; Ta -2.89 0.74 -1.29; N 1.04 1.46 -2.75; N -2.40 2.25 -0.17; N -3.24 -0.29 0.65; N 2.53 -0.15 2.15; N 1.51 -2.54 1.67; Ta 1.28 1.35 2.83; N 1.00 -1.92 -2.62; N -1.36 -2.42 2.00; Ta 2.47 -0.21 -2.46; N 0.45 3.55 0.17"}, "host_atoms_displaced_over_1_Å_at_the_start": {"N": 2, "Ta": 4}, "rise_in_the_cell's_pressure_on_insertion_GPa": 2.54, "estimated_change_at_a_relaxed_volume_eV": {"solution_energy": -0.12, "barrier": 0.03}, "at_the_top": {"neighbours": {"N": {"count": 1, "shortest_Å": 2.53, "mean_Å": 2.53}, "Ta": {"count": 5, "shortest_Å": 2.94, "mean_Å": 3.15}}, "charge_e": -0.07, "volume_Å³": 28.5, "moment_μB": 0.0, "atoms_near": "N -0.29 2.23 1.17; N 1.76 -2.05 0.47; Ta -1.43 -2.24 -1.27; Ta 1.81 -0.95 2.16; N -2.95 0.39 -0.35; Ta 1.69 1.88 1.61; N 2.98 0.31 1.09; N 0.70 0.59 3.06; Ta 3.06 -0.85 -0.73; N -1.63 -0.77 -2.78; N -0.27 -2.50 2.50; N -1.95 2.71 -1.23; Ta -3.16 0.51 1.61"}, "moving_most_across_the_top": "the guest", "at_the_end": {"neighbours": {"Ta": {"count": 8, "shortest_Å": 2.85, "mean_Å": 3.15}}, "charge_e": -0.58, "volume_Å³": 29.0, "moment_μB": 0.0}, "jump_Å": 2.2, "neighbours_left_behind": 5, "other_atoms_that_moved_over_1_Å": ["N 2.2"], "band": [[0.0, 0.0], [0.1, 1.02], [0.1, 1.14], [0.0, 0.85], [0.1, 0.97], [1.1, 1.53], [1.9, 1.42], [2.1, 1.41], [2.0, 1.18], [2.0, 1.38], [2.2, 1.23]], "band's_warnings": ["neb_end_point"], "other_bands'_tops_eV": ["1.81", "3.07 (unfinished)", "4.28 (unfinished)", "4.89 (unfinished)"], "moved_with_spin": false, "rise_in_the_cell's_pressure_from_start_to_top_GPa": -0.31}}, {"cell": 1, "solution_energy_eV": {"r²SCAN": 3.15, "PBEsol": 2.6, "RPBE": 3.08}, "barrier_eV": {"r²SCAN": 3.23, "PBEsol": 3.09, "RPBE": 3.1}, "top_over_the_element_eV": {"r²SCAN": 6.38, "PBEsol": 5.69, "RPBE": 6.18}, "end_over_start_eV": {"r²SCAN": 3.02, "RPBE": 2.92}, "log10_of_the_hop's_rate_per_s": {"100 °C": {"r²SCAN": -30.8, "PBEsol": -28.8, "RPBE": -28.9, "spread": 2.0}, "400 °C": {"r²SCAN": -11.0, "PBEsol": -10.0, "RPBE": -10.0, "spread": 1.0}}, "in_r²SCAN": {"start's_distance_from_the_void_Å": 1.4, "at_the_start": {"neighbours": {"Ta": {"count": 6, "shortest_Å": 2.81, "mean_Å": 3.02}}, "charge_e": -0.41, "volume_Å³": 28.1, "moment_μB": 0.0}, "host_atoms_displaced_over_1_Å_at_the_start": {"N": 2, "Ta": 1}, "rise_in_the_cell's_pressure_on_insertion_GPa": 4.08, "estimated_change_at_a_relaxed_volume_eV": {"solution_energy": -0.3, "barrier": -0.18}, "at_the_top": {"neighbours": {"N": {"count": 1, "shortest_Å": 2.4, "mean_Å": 2.4}, "Ta": {"count": 7, "shortest_Å": 2.92, "mean_Å": 3.18}}, "charge_e": -0.13, "volume_Å³": 28.1, "moment_μB": 0.0, "atoms_near": "N -1.25 2.02 0.35; N 0.36 -2.17 -1.67; Ta 0.79 -2.80 0.25; Ta -1.48 -1.45 -2.11; Ta 0.51 2.79 0.94; Ta -2.51 0.92 1.34; N 2.29 1.91 0.34; N 2.71 -0.92 -1.29; Ta 2.41 0.76 2.09; N 1.21 -0.65 3.07; N -2.67 -1.95 -0.68; N -2.61 0.27 -2.23; N 0.84 2.19 2.63; Ta -2.49 -2.13 1.34; Ta 3.19 1.06 -1.20; N -0.82 -3.22 1.36"}, "moving_most_across_the_top": "the guest", "at_the_end": {"neighbours": {"Ta": {"count": 7, "shortest_Å": 2.75, "mean_Å": 3.06}}, "charge_e": -0.51, "volume_Å³": 28.4, "moment_μB": 0.0}, "jump_Å": 2.91, "neighbours_left_behind": 5, "other_atoms_that_moved_over_1_Å": ["N 1.6"], "band": [[0.0, 0.0], [0.2, 0.11], [0.4, 0.33], [0.5, 0.85], [0.6, 1.51], [0.9, 2.45], [1.2, 3.07], [1.7, 3.22], [2.3, 3.31], [2.8, 3.11], [2.9, 3.12]], "other_bands'_tops_eV": ["1.86 (to no well)", "6.30 (unfinished)"], "moved_with_spin": false, "rise_in_the_cell's_pressure_from_start_to_top_GPa": 1.06}}, {"cell": 2, "barrier_eV": {"PBEsol": 3.35, "RPBE": 3.59}, "end_over_start_eV": {"PBEsol": 2.54, "RPBE": 2.49}, "log10_of_the_hop's_rate_per_s": {"100 °C": {"r²SCAN": -42.2, "PBEsol": -32.4, "RPBE": -35.6, "spread": 9.8}, "400 °C": {"r²SCAN": -17.4, "PBEsol": -12.0, "RPBE": -13.7, "spread": 5.4}}, "in_r²SCAN": {"start's_distance_from_the_void_Å": 1.2, "at_the_start": {"neighbours": {"Ta": {"count": 8, "shortest_Å": 2.72, "mean_Å": 3.09}}, "charge_e": -0.58, "volume_Å³": 26.0, "moment_μB": 0.0, "atoms_near": "Ta 2.48 -0.66 -0.92; Ta 0.13 -2.77 0.09; N -2.35 1.55 0.15; Ta -2.01 0.93 -1.81; N 0.91 2.15 1.70; Ta 1.87 2.21 -0.15; N -2.17 -1.90 1.02; Ta 0.47 0.08 -3.10; N 1.97 1.07 -2.21; N -2.84 -0.83 -1.19; N 0.19 -2.38 2.15; Ta -1.09 2.91 1.00; N 0.03 3.27 -0.66; N -1.22 0.48 3.22; N 1.76 -2.80 -1.10; Ta -1.50 -1.50 2.79; Ta -3.48 -0.02 0.87"}, "host_atoms_displaced_over_1_Å_at_the_start": {"N": 1, "Ta": 1}, "rise_in_the_cell's_pressure_on_insertion_GPa": 3.8, "estimated_change_at_a_relaxed_volume_eV": {"solution_energy": -0.25, "barrier": -0.06}, "at_the_top": {"neighbours": {"N": {"count": 2, "shortest_Å": 2.25, "mean_Å": 2.42}, "Ta": {"count": 6, "shortest_Å": 2.89, "mean_Å": 3.33}}, "charge_e": 0.59, "volume_Å³": 24.8, "moment_μB": 0.0, "atoms_near": "N 0.37 1.20 1.86; N -2.29 0.35 1.15; N -0.77 -1.11 -2.31; Ta 1.29 -1.63 -2.00; N -2.56 1.42 -1.20; N -2.33 -2.16 -0.16; Ta 2.18 0.21 2.31; Ta -1.46 0.83 2.85; N 3.21 0.47 0.61; Ta 2.95 1.45 -1.20; Ta -2.19 0.20 -2.77; Ta -3.56 -0.46 -0.19"}, "moving_most_across_the_top": "the guest", "at_the_end": {"neighbours": {"N": {"count": 1, "shortest_Å": 2.57, "mean_Å": 2.57}, "Ta": {"count": 7, "shortest_Å": 2.77, "mean_Å": 3.06}}, "charge_e": -0.16, "volume_Å³": 26.0, "moment_μB": 0.0}, "jump_Å": 3.17, "neighbours_left_behind": 6, "other_atoms_that_moved_over_1_Å": ["Ta 2.3", "N 2.2", "N 1.4", "N 1.2", "N 1.1", "Ta 1.1", "Ta 1.0"], "band": [[0.0, 0.0], [0.3, 0.7], [0.7, 1.56], [0.8, 1.41], [0.9, 1.71], [1.0, 2.45], [1.1, 3.5], [1.1, 2.8], [1.1, 2.98], [2.1, 4.0], [3.2, 2.8]], "other_bands'_tops_eV": ["4.84 (unfinished)", "5.87 (unfinished)", "7.58 (unfinished)"], "proposed_paths_that_gave_no_band": 1, "moved_with_spin": false, "rise_in_the_cell's_pressure_from_start_to_top_GPa": 0.44}}, {"cell": 2, "solution_energy_eV": {"r²SCAN": 1.55, "PBEsol": 1.14, "RPBE": 1.95}, "barrier_eV": {"r²SCAN": 4.62, "PBEsol": 4.15, "RPBE": 3.96}, "top_over_the_element_eV": {"r²SCAN": 6.18, "PBEsol": 5.3, "RPBE": 5.91}, "end_over_start_eV": {"r²SCAN": 4.41, "PBEsol": 3.93, "RPBE": 3.84}, "log10_of_the_hop's_rate_per_s": {"100 °C": {"r²SCAN": -49.5, "PBEsol": -43.2, "RPBE": -40.6, "spread": 8.9}, "400 °C": {"r²SCAN": -21.5, "PBEsol": -17.9, "RPBE": -16.5, "spread": 5.0}}, "host_settled_in_another_run_by_eV": {"r²SCAN": 0.6}, "in_r²SCAN": {"start's_distance_from_the_void_Å": 1.0, "at_the_start": {"neighbours": {"Ta": {"count": 8, "shortest_Å": 2.72, "mean_Å": 3.04}}, "charge_e": -0.66, "volume_Å³": 25.8, "moment_μB": 0.0}, "host_atoms_displaced_over_1_Å_at_the_start": {"N": 3, "Ta": 2}, "rise_in_the_cell's_pressure_on_insertion_GPa": 1.68, "estimated_change_at_a_relaxed_volume_eV": {"solution_energy": -0.05, "barrier": -0.24}, "at_the_top": {"neighbours": {"Ta": {"count": 6, "shortest_Å": 2.67, "mean_Å": 3.11}}, "charge_e": -0.26, "volume_Å³": 28.0, "moment_μB": 0.0, "atoms_near": "N -0.71 -2.17 -1.34; Ta 1.33 -2.10 -0.96; Ta 0.96 2.50 -0.29; N -1.17 2.42 0.21; Ta -2.19 0.65 1.43; N -1.99 -1.57 1.12; N 2.60 1.27 -0.54; N 2.75 -1.68 0.44; Ta -0.95 2.11 -2.60; Ta -2.11 -1.45 -2.47; Ta 2.42 0.71 -2.51; N -1.42 0.20 -3.28"}, "moving_most_across_the_top": "the guest", "at_the_end": {"neighbours": {"N": {"count": 1, "shortest_Å": 2.55, "mean_Å": 2.55}, "Ta": {"count": 6, "shortest_Å": 2.71, "mean_Å": 2.92}}, "charge_e": -0.42, "volume_Å³": 27.1, "moment_μB": 0.0}, "jump_Å": 2.35, "neighbours_left_behind": 5, "other_atoms_that_moved_over_1_Å": ["N 1.8", "Ta 1.3"], "band": [[0.0, 0.0], [0.0, 0.14], [0.1, 0.64], [0.1, 0.94], [0.1, 0.63], [0.0, 0.61], [0.1, 0.88], [0.3, 1.88], [0.8, 3.3], [1.7, 4.58], [2.4, 4.37]], "other_bands'_tops_eV": ["6.07"], "moved_with_spin": false, "rise_in_the_cell's_pressure_from_start_to_top_GPa": 2.32}}, {"cell": 3, "solution_energy_eV": {"r²SCAN": 0.78, "PBEsol": 0.42, "RPBE": 1.07}, "barrier_eV": {"r²SCAN": 3.01, "PBEsol": 2.72, "RPBE": 2.84}, "top_over_the_element_eV": {"r²SCAN": 3.8, "PBEsol": 3.14, "RPBE": 3.91}, "end_over_start_eV": {"r²SCAN": 2.53, "PBEsol": 2.38, "RPBE": 2.51}, "log10_of_the_hop's_rate_per_s": {"100 °C": {"r²SCAN": -27.8, "PBEsol": -23.8, "RPBE": -25.5, "spread": 4.0}, "400 °C": {"r²SCAN": -9.4, "PBEsol": -7.2, "RPBE": -8.2, "spread": 2.2}}, "host_settled_in_another_run_by_eV": {"r²SCAN": 0.2}, "in_r²SCAN": {"start's_distance_from_the_void_Å": 1.3, "at_the_start": {"neighbours": {"Ta": {"count": 9, "shortest_Å": 2.8, "mean_Å": 3.1}}, "charge_e": -0.65, "volume_Å³": 26.5, "moment_μB": 0.0, "atoms_near": "N 1.27 1.19 -2.18; Ta -1.25 -2.17 1.26; Ta 1.41 -2.45 0.17; Ta 0.72 2.27 1.53; Ta -2.77 1.02 -0.37; Ta 1.11 -0.44 2.82; N -2.24 0.32 -2.09; N -2.85 -0.64 1.15; Ta 2.94 0.73 -1.00; Ta -1.91 0.85 2.44; N -0.53 -3.14 -0.45; N 2.23 2.36 0.06; N 2.94 -1.21 -0.69; N 0.69 -2.40 2.19; Ta -0.57 0.88 -3.25; N -0.08 1.21 3.23"}, "host_atoms_displaced_over_1_Å_at_the_start": {"N": 1, "Ta": 1}, "rise_in_the_cell's_pressure_on_insertion_GPa": 2.43, "estimated_change_at_a_relaxed_volume_eV": {"solution_energy": -0.14, "barrier": -0.06}, "at_the_top": {"neighbours": {"N": {"count": 2, "shortest_Å": 2.45, "mean_Å": 2.45}, "Ta": {"count": 7, "shortest_Å": 2.71, "mean_Å": 3.05}}, "charge_e": 0.07, "volume_Å³": 24.6, "moment_μB": 0.0}, "moving_most_across_the_top": "the guest", "at_the_end": {"neighbours": {"N": {"count": 1, "shortest_Å": 2.48, "mean_Å": 2.48}, "Ta": {"count": 7, "shortest_Å": 2.74, "mean_Å": 3.04}}, "charge_e": -0.2, "volume_Å³": 25.5, "moment_μB": 0.0}, "jump_Å": 2.7, "neighbours_left_behind": 6, "other_atoms_that_moved_over_1_Å": ["N 1.8"], "band": [[0.0, 0.0], [0.0, 0.08], [0.1, 0.4], [0.6, 1.39], [1.1, 2.14], [1.7, 2.88], [2.2, 2.96], [2.5, 2.58], [2.7, 2.49]], "other_bands'_tops_eV": ["3.34", "5.87 (unfinished)", "6.24 (unfinished)", "6.48 (unfinished)"], "moved_with_spin": false, "rise_in_the_cell's_pressure_from_start_to_top_GPa": 0.5}}, {"cell": 3, "solution_energy_eV": {"r²SCAN": 2.93, "PBEsol": 2.33, "RPBE": 3.09}, "barrier_eV": {"r²SCAN": 3.1, "PBEsol": 2.73, "RPBE": 2.59}, "top_over_the_element_eV": {"r²SCAN": 6.03, "PBEsol": 5.05, "RPBE": 5.69}, "end_over_start_eV": {"r²SCAN": 2.75, "PBEsol": 2.54, "RPBE": 2.28}, "log10_of_the_hop's_rate_per_s": {"100 °C": {"r²SCAN": -29.0, "PBEsol": -24.0, "RPBE": -22.2, "spread": 6.8}, "400 °C": {"r²SCAN": -10.1, "PBEsol": -7.3, "RPBE": -6.3, "spread": 3.8}}, "in_r²SCAN": {"start's_distance_from_the_void_Å": 1.7, "at_the_start": {"neighbours": {"N": {"count": 3, "shortest_Å": 2.12, "mean_Å": 2.32}, "Ta": {"count": 7, "shortest_Å": 2.82, "mean_Å": 3.28}}, "charge_e": 1.05, "volume_Å³": 20.2, "moment_μB": 0.0}, "host_atoms_displaced_over_1_Å_at_the_start": {"N": 1, "Ta": 1}, "rise_in_the_cell's_pressure_on_insertion_GPa": 1.33, "estimated_change_at_a_relaxed_volume_eV": {"solution_energy": -0.03, "barrier": -0.12}, "at_the_top": {"neighbours": {"N": {"count": 5, "shortest_Å": 2.23, "mean_Å": 2.46}, "Ta": {"count": 7, "shortest_Å": 2.75, "mean_Å": 3.35}}, "charge_e": 1.26, "volume_Å³": 20.1, "moment_μB": 0.0, "atoms_near": "N 1.58 0.44 1.51; N -1.79 1.42 -0.03; N -0.69 -2.38 -0.57; N 1.58 -1.07 -1.76; N 0.53 1.14 -2.32; Ta -0.45 -0.87 -2.57; N -1.18 0.55 2.68; Ta 1.81 -1.59 2.01; N -2.54 -0.82 -2.02; N 2.35 -2.49 0.31; Ta -1.24 3.10 0.88; Ta -3.01 0.71 1.57; Ta 1.06 -3.04 -1.42; Ta -1.13 -1.50 3.02; N 0.22 2.82 2.16; Ta 0.76 1.06 3.31"}, "moving_most_across_the_top": "the guest", "at_the_end": {"neighbours": {"N": {"count": 3, "shortest_Å": 2.25, "mean_Å": 2.32}, "Ta": {"count": 8, "shortest_Å": 2.75, "mean_Å": 3.28}}, "charge_e": 0.94, "volume_Å³": 20.0, "moment_μB": 0.0}, "jump_Å": 2.91, "neighbours_left_behind": 7, "other_atoms_that_moved_over_1_Å": [], "band": [[0.0, 0.0], [0.1, 0.29], [0.4, 1.06], [1.1, 1.75], [1.7, 2.17], [2.4, 3.12], [2.7, 2.87], [2.9, 2.79]], "other_bands'_tops_eV": ["3.12", "4.30 (unfinished)", "5.21 (unfinished)"], "moved_with_spin": false, "rise_in_the_cell's_pressure_from_start_to_top_GPa": 1.57}}], "run_times": ["a search for paths on the learned potential PET-MAD-S 1.6 (118 atoms): 6,034 s on 16 vCPUs (Intel Xeon).", "r²SCAN relaxations and elastic bands in our DFT code, for a guest in a void, 15 runs (118 atoms): 31 to 173 s each on one H100.", "searches for saddles and their ends with a learned potential, and not DFT, 7 runs (118 atoms): 78 to 152 s each on one shared H100.", "a search for paths on the learned potential PET-MAD-S 1.6, 2 runs (118 atoms): 1,727 to 1,792 s each on 4 vCPUs (AMD EPYC).", "searches for lower electronic states, and single points in r²SCAN, PBEsol and RPBE, in our DFT code, 9 runs (117 to 118 atoms): 46 to 135 s each on one H100.", "r²SCAN relaxation of an element's crystal in our DFT code (2 atoms): 18 s on 8 vCPUs (AMD EPYC).", "PBEsol relaxation of an element's crystal in our DFT code (2 atoms): 12 s on 8 vCPUs (AMD EPYC).", "RPBE relaxation of an element's crystal in our DFT code (2 atoms): 13 s on 8 vCPUs (AMD EPYC).", "searches for lower electronic states, and single points in r²SCAN, PBEsol and RPBE, in our DFT code (117 atoms): 42 s on one H200."]}